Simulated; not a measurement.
{"formula": "Ti4C3O", "space_group": "Cmmm", "property": "vacancy", "of": {"defect": "Ti vacancy", "site": ["Ti", "4g", 0.2623, 0, 0], "charge": 0}, "method": {"name": "r²SCAN supercell, relaxed in a fixed cell", "program": "dft", "known_error": "In 25 pure metals the vacancy's energy was 0.3 eV from the measured one on average and up to 1.1 eV off; no alloy or metallic compound was checked, and of magnetic compounds only two oxides, whose O vacancies were 0.3 and 0.9 eV too high."}, "notes": ["It is in a supercell of 96 atoms that repeats every 10.6 Å.", "In the compound the chemical potential of Ti is at most its element's, and wherever it is lower, the vacancy costs less by as much.", "An element's sites are numbered in the order in which the structure lists them."], "values": {"formation_energy_with_its_atom_put_in_its_element_eV": 4.86, "the_same_with_no_atom_moved_eV": 5.64, "element_as": "ω-Ti (space group P6/mmm, lower in r²SCAN than its usual form)", "change_of_net_moment_muB": 0.0}, "structure": {"cell": {"a": 6.119, "b": 8.616, "c": 3.04}, "sites": [["Ti", "4g", 0.2623, 0, 0], ["Ti", "4j", 0, 0.2527, 0.5], ["C", "2c", 0.5, 0, 0.5], ["C", "4e", 0.25, 0.25, 0], ["O", "2d", 0, 0, 0.5]], "relaxed_in": "r²SCAN", "starting_structure": "a calculated one from the Alexandria database"}, "ground_state": {"method": "r²SCAN", "program": "dft", "energy_above_hull_meV_per_atom": 6, "magnetic_order": "none"}, "notes_on_the_results": {"notes": ["Of the sites that DFT relaxed, the cheapest is Ti1.", "Relaxing moves the nearest atoms: 4 C by 0.08 Å outwards; 2 O by 0.12 Å outwards.", "A learned potential (PET-OMat) gave DFT its first guess, and found no other low minimum by pushing the atoms around this vacancy. A further site was relaxed only with that potential, which puts Ti2 higher, though it can misrank them."]}, "run_times": {"this_property": ["The learned potential PET-OMat, relaxations of a supercell with a vacancy (95 atoms, 2 defect positions): 47 s on 16 vCPUs (AMD EPYC).", "r²SCAN relaxation in a fixed cell, 2 runs (3×3×3 k-mesh): 74 s (95 atoms, 5 steps) and 74 s (96 atoms, 4 steps) on 16 vCPUs (Intel Xeon).", "r²SCAN single point, 5 runs: from 9 s (8 atoms, 2,304 k-points) to 5.9 min (95 atoms, 192 k-points) on 16 vCPUs (Intel Xeon), summing to 13 min.", "r²SCAN single point (8 atoms, 324 k-points): 9 s on 4 vCPUs (Intel Xeon).", "Together these used 4.3 vCPU-hours.", "Its runs, timed or not, include those on the perfect crystal, but not any shared ones behind its element's energy."]}}